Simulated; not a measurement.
{"formula": "Ti3AuC", "space_group": "Pm-3m", "property": "electron–phonon coupling and superconductivity", "method": {"name": "Harmonic phonons and their coupling to the electrons by linear response in r²SCAN, without spin–orbit coupling, and then the isotropic Eliashberg equations, with an assumed μ* of 0.13, the conventional value (arXiv:cond-mat/9604124), which we take at the phonons' root mean square energy", "program": "dft", "known_error": "In our tests on 39 superconductors it gave 0.3 to 5.5 times the measured transition temperature, and typically 1.3 times, on 20 its λ was typically 1.5 times the value inferred from experiment, and a few metals that hardly superconduct, or don't, got transitions of up to 12 K."}, "notes": ["The mesh of phonons stands for a supercell 12 Å wide. The electrons' smearing of 0.4 eV, with which the phonons were calculated, can hide a weak charge-density wave. For the sums over the Fermi surface, the phonons and their coupling were interpolated onto a much denser mesh.", "Spin–orbit coupling is left out, which may matter with Au.", "A transition temperature of zero means that none was found down to 0.1 K."], "caution": "Some of these results are doubtful; see the notes after them.", "values": {"electron_phonon_coupling_lambda": 0.2, "lambda_by_the_element_that_moves": {"Ti": 0.15, "Au": 0.03, "C": 0.02}, "three_lowest_branches_share_of_lambda_percent": 18, "most_strongly_coupled_share_of_the_zone_that_gives_half_of_lambda_percent": 35, "superconducting_temperature_K": 0.0, "superconducting_temperature_at_other_mu_star_K": {"0.10": 0, "0.16": 0}, "superconducting_temperature_anisotropic_K": 0.0, "sommerfeld_coefficient_with_phonon_enhancement_mJ_per_K2_per_mol_of_formula_units": 5.1, "states_of_both_spins_at_fermi_level_per_eV_per_atom": 0.36, "plasma_energy_eV": 2.8, "root_mean_square_fermi_speed_1e6_m_per_s": 0.35, "coupling_weighted_logarithmic_mean_phonon_energy_meV": 24, "coupling_weighted_root_mean_square_phonon_energy_meV": 36, "lambda_times_mean_square_phonon_energy_meV2": 260, "phonon_energy_below_which_half_of_lambda_lies_meV": 26, "highest_phonon_energy_meV": 86}, "structure": {"cell": {"a": 4.163}, "sites": [["Ti", "3c", 0, 0.5, 0.5], ["Au", "1a", 0, 0, 0], ["C", "1b", 0.5, 0.5, 0.5]], "relaxed_in": "r²SCAN", "starting_structure": "a calculated one from the Alexandria database"}, "ground_state": {"method": "r²SCAN", "program": "dft", "energy_above_hull_meV_per_atom": 0, "magnetic_order": "none"}, "notes_on_the_results": {"notes": ["A separate calculation in PBEsol, with spin–orbit coupling, found an imaginary harmonic phonon, of 4.9i meV. So the crystal may distort, or its softest phonons may depend much on the method or the meshes, and these values may be well off.", "With an eighth of the points on the mesh for the Fermi surface, λ comes out 2% higher. The full mesh's density of states is within 3% of the converged one. The phonons' own mesh wasn't refined. The phonons were calculated directly at none of the wavevectors that would double the primitive cell, so an instability there could be missed."]}, "run_times": {"this_property": ["r²SCAN single point, 2 runs (5 atoms): 4 s (128 k-points) and 5 s (1,372 k-points) on 4 vCPUs (Intel Xeon).", "r²SCAN relaxation (5 atoms, 500 k-points, 2 steps): 6 s on 4 vCPUs (Intel Xeon).", "r²SCAN DFPT electron–phonon coupling with its ground state, Boltzmann resistivity and Eliashberg equations (5 atoms, 9×9×9 k-mesh, 3×3×3 q-mesh, 24×24×24 fine k- and q-mesh): 3.9 min on 16 vCPUs (Intel Xeon).", "Together these used 63 vCPU-minutes."]}}